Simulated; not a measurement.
{"material": "amorphous SiO₂/largely crystalline HfO₂ with an oxide layer of 75% B and 25% Ba", "family": "dipole layers between amorphous silica and largely crystalline hafnia", "design": {"dopant": "B", "codopant": "Ba", "share": 25}, "added_cations_1e14_per_cm2": {"B": 5.44, "Ba": 1.81}, "method": "Learned potentials made this structure. NEP89 quenched the two films, and PET-MAD relaxed them, and then, with every mass set to 25 u, melted the middle of the stack at 5000 K, held it at 3200 K for 4.5 ps, cooled it to 1400 K in 9 ps and then to 100 K, and relaxed it. r²SCAN at 500 eV (PAW, Γ point, dipole correction) then relaxed it for up to 12 steps, towards 0.12 eV/Å. Atoms tagged 0 stayed where the potentials put them, and those tagged 2 moved as one body. The undoped stacks' and crystalline oxides' values were calculated beforehand in the DFT code, with the same PAW files. A threshold shift is the vacuum step of a blank, which is the same stack with a layer of HfO₂, less this stack's.", "check_against_measurements": "This method missed its check: for six elements, differences between mean shifts were 0.32 V off, where 0.25 was allowed and predicting no change gives 0.44. That supports a large change's direction, and not its size. The other quantities are unchecked. No measured shift was compared for B. No measured shift was compared for Ba.", "limits": "There is no silicon channel, gate metal or fixed charge, and the layer was put at the interface by hand. The potentials have no explicit long-range electrostatics. PET-MAD's energies favour large dipoles more than r²SCAN's do, so it probably exaggerates differences between layers. The slab's free faces can set its gap. The melt's height is fixed by an assumed volume for each oxide, which the added thickness mostly repeats.", "note": "This is one small glass. Its step scatters from glass to glass by 0.6 to 1.2 V, depending on the layer, so only the mean of many is a prediction. A state's shares are as the DFT code divides it among the atoms, and another division would give other shares.", "zero_of_the_shifts": "The blank only adds HfO₂ to HfO₂, which should shift nothing, yet its vacuum step lies 0.26 ± 0.05 V from that of the stack with no layer, for an unknown cause. So the zero of these shifts is unsure by about that much, and those from the blank were mostly more negative than the measured ones.", "threshold_shift_of_all_cells_V": {"mean": -0.662, "standard_error": 0.083, "cells": 128, "mean_from_the_stack_with_no_layer": -0.397}, "r2SCAN": {"vacuum_step_hafnia_less_silica_eV": -0.566, "slab_gap_eV": 4.304, "highest_filled_state_shares": {"Si": 0.0, "O": 0.95, "Hf": 0.05, "B": 0.0, "Ba": 0.0}, "lowest_empty_state_shares": {"Si": 0.0, "O": 0.37, "Hf": 0.62, "B": 0.01, "Ba": 0.0}, "threshold_shift_V": -1.347, "largest_force_left_eV_per_angstrom": 0.092, "dopants": {"B": {"effective_coordination_number": 2.97, "oxygen_bond_angstrom": 1.375, "share_of_its_oxygens_on_Si": 0.33, "share_of_its_oxygens_on_Hf": 0.67}, "Ba": {"effective_coordination_number": 6.92, "oxygen_bond_angstrom": 2.788, "share_of_its_oxygens_on_Si": 0.53, "share_of_its_oxygens_on_Hf": 0.65}}, "Si_O_Si_bridges": 41, "oxygens_on_one_Si": 14, "O_O_bonds": 0}, "structure_from_the_learned_potentials": {"cell_angstrom": [10.5, 10.5, 29.0], "elements": "Si Si O O O O Si Si O Si Si Si O O Si O O O O O Si Si Si O Si Si O O Si Si O Si O O O O O Si Si O O O O O O O O O O O Si O Si O O O Si O O O Si O O O O O O O O Si Si O O O O O O O O Hf Hf O Hf Hf O O Hf O O Hf Hf O O O Hf O O O O O O O Hf O O Hf Hf Hf Hf O O Hf Hf O O O Hf Hf O O O O O O Hf O O Hf Hf O O O O Hf O O Hf O O O Hf O Hf O O O B O O O Ba Ba O O B O B B O B B O O", "tags": "0101000101110111110101010110000011101111000110111011010110100001100110101222221122222221122112121212111111122221122122211121221212122111112211111111111111111111111", "positions_angstrom": [[0.085, 1.847, 6.34], [0.947, 7.972, 9.266], [5.733, 1.923, 9.003], [3.366, 9.363, 15.115], [9.48, 2.924, 5.709], [9.494, 8.159, 6.28], [8.336, 3.964, 6.336], [4.149, 8.756, 13.838], [6.788, 7.422, 6.051], [10.262, 0.576, 13.511], [6.737, 1.496, 10.21], [6.106, 9.57, 12.041], [6.843, 3.628, 5.762], [4.058, 3.601, 12.318], [5.943, 6.884, 10.59], [10.246, 1.664, 12.304], [5.201, 5.464, 10.789], [10.39, 6.941, 12.573], [8.656, 5.58, 6.232], [1.18, 3.245, 16.341], [0.212, 9.227, 6.632], [9.943, 3.201, 11.771], [4.4, 2.756, 8.608], [8.634, 3.742, 12.49], [8.275, 7.118, 6.712], [8.737, 7.172, 9.789], [1.113, 8.559, 10.769], [4.267, 8.167, 5.269], [3.259, 9.254, 6.019], [3.869, 7.798, 8.388], [1.657, 8.867, 5.908], [5.261, 3.991, 6.023], [5.297, 2.109, 14.005], [7.496, 6.333, 10.409], [6.153, 7.979, 11.746], [4.216, 2.88, 5.398], [6.404, 10.479, 10.712], [6.152, 1.913, 15.405], [0.377, 5.492, 13.227], [3.608, 3.577, 9.8], [1.594, 2.156, 5.791], [10.28, 0.24, 6.144], [2.362, 7.375, 8.816], [4.974, 7.764, 9.581], [2.553, 0.619, 17.238], [8.092, 7.309, 8.333], [8.232, 1.67, 9.566], [0.872, 0.896, 14.64], [6.353, 2.443, 11.492], [3.715, 9.208, 7.59], [5.567, 3.108, 12.74], [9.007, 8.402, 10.862], [5.203, 6.975, 5.948], [6.216, 4.426, 13.383], [8.313, 3.641, 7.917], [8.924, 0.304, 14.378], [10.361, 8.382, 11.783], [0.012, 2.103, 7.942], [10.303, 6.78, 9.406], [4.516, 6.73, 7.388], [3.172, 1.799, 6.068], [5.078, 5.465, 5.323], [3.427, 1.845, 7.679], [0.627, 4.234, 12.254], [9.99, 3.372, 10.144], [3.462, 0.288, 5.512], [4.916, 3.97, 7.635], [4.648, 9.854, 12.721], [7.255, 9.922, 13.097], [9.313, 2.744, 8.81], [3.86, 4.604, 11.045], [0.502, 9.185, 8.25], [3.272, 8.226, 17.71], [4.401, 4.296, 21.918], [1.925, 2.54, 23.676], [4.734, 6.045, 23.73], [9.984, 2.538, 23.73], [1.925, 6.043, 23.677], [5.436, 7.988, 14.404], [7.973, 4.352, 14.316], [3.291, 9.542, 22.203], [7.174, 9.544, 23.674], [5.879, 7.791, 23.304], [0.627, 4.288, 23.305], [4.401, 0.793, 21.919], [1.873, 7.793, 21.717], [0.626, 7.789, 23.304], [2.454, 6.082, 17.77], [5.384, 2.844, 16.518], [0.63, 0.788, 23.306], [8.542, 9.541, 22.203], [9.942, 5.157, 14.48], [7.983, 7.347, 17.746], [9.654, 0.79, 21.918], [6.542, 7.512, 15.94], [7.124, 7.789, 21.717], [0.375, 8.231, 18.976], [1.925, 9.54, 23.676], [8.463, 2.768, 19.854], [7.175, 6.044, 23.677], [5.98, 2.984, 18.866], [9.549, 2.447, 17.66], [6.857, 7.696, 19.546], [5.895, 8.713, 17.499], [3.161, 6.141, 20.174], [0.753, 1.251, 16.614], [7.169, 4.57, 19.599], [3.29, 6.045, 22.203], [5.876, 0.791, 23.305], [4.733, 9.541, 23.73], [7.171, 2.54, 23.675], [4.423, 9.932, 16.873], [2.648, 0.8, 19.334], [9.984, 6.039, 23.728], [1.874, 4.292, 21.72], [3.28, 7.664, 12.938], [8.54, 2.538, 22.204], [8.541, 6.04, 22.203], [4.731, 2.545, 23.731], [0.649, 0.777, 18.983], [3.112, 2.556, 20.111], [7.595, 2.622, 15.213], [9.651, 4.287, 21.919], [8.067, 0.851, 18.51], [3.291, 2.544, 22.203], [7.123, 0.791, 21.719], [0.764, 4.338, 19.082], [5.876, 4.293, 23.306], [2.66, 4.416, 19.395], [7.121, 4.293, 21.72], [8.277, 6.174, 20.168], [1.874, 0.794, 21.718], [9.652, 7.79, 21.916], [9.792, 9.843, 18.75], [8.262, 9.404, 20.027], [8.363, 4.91, 17.896], [6.409, 0.459, 19.704], [9.998, 6.278, 17.022], [4.402, 7.793, 21.916], [9.984, 9.539, 23.73], [10.398, 4.306, 17.401], [5.843, 5.993, 19.31], [2.186, 7.756, 19.448], [2.937, 9.497, 20.077], [2.797, 5.755, 11.53], [4.669, 0.625, 18.593], [8.012, 9.764, 14.218], [3.878, 3.757, 17.944], [10.114, 10.078, 16.834], [8.016, 8.696, 15.052], [3.5, 4.303, 15.342], [0.374, 8.132, 15.449], [4.496, 6.509, 16.472], [1.901, 5.942, 13.74], [8.739, 6.23, 17.552], [0.021, 9.552, 12.883], [3.493, 6.886, 17.268], [5.087, 3.145, 17.843], [5.708, 9.26, 20.099], [2.706, 6.48, 12.703], [8.694, 2.068, 18.687], [5.885, 0.405, 15.863], [7.358, 5.79, 15.514]]}, "structure_after_r2SCAN": {"cell_angstrom": [10.5, 10.5, 29.0], "elements": "Si Si O O O O Si Si O Si Si Si O O Si O O O O O Si Si Si O Si Si O O Si Si O Si O O O O O Si Si O O O O O O O O O O O Si O Si O O O Si O O O Si O O O O O O O O Si Si O O O O O O O O Hf Hf O Hf Hf O O Hf O O Hf Hf O O O Hf O O O O O O O Hf O O Hf Hf Hf Hf O O Hf Hf O O O Hf Hf O O O O O O Hf O O Hf Hf O O O O Hf O O Hf O O O Hf O Hf O O O B O O O Ba Ba O O B O B B O B B O O", "tags": "0101000101110111110101010110000011101111000110111011010110100001100110101222221122222221122112121212111111122221122122211121221212122111112211111111111111111111111", "positions_angstrom": [[0.085, 1.847, 6.34], [0.95, 7.968, 9.263], [5.733, 1.923, 9.003], [3.485, 9.594, 14.992], [9.48, 2.924, 5.709], [9.494, 8.159, 6.28], [8.336, 3.964, 6.336], [4.283, 8.923, 13.767], [6.788, 7.422, 6.051], [10.37, 0.706, 13.373], [6.777, 1.478, 10.164], [6.202, 9.58, 11.931], [6.843, 3.628, 5.762], [4.154, 3.596, 12.285], [5.987, 6.868, 10.555], [10.352, 1.793, 12.162], [5.281, 5.425, 10.719], [10.468, 6.991, 12.688], [8.656, 5.58, 6.232], [1.594, 3.418, 16.11], [0.212, 9.227, 6.632], [10.056, 3.335, 11.683], [4.4, 2.756, 8.608], [8.762, 3.938, 12.381], [8.275, 7.118, 6.712], [8.766, 7.154, 9.78], [1.136, 8.515, 10.775], [4.267, 8.167, 5.269], [3.259, 9.254, 6.019], [3.869, 7.798, 8.388], [1.657, 8.867, 5.908], [5.261, 3.991, 6.023], [5.454, 2.149, 13.978], [7.539, 6.303, 10.396], [6.216, 7.97, 11.708], [4.216, 2.88, 5.398], [6.484, 10.432, 10.568], [6.384, 1.986, 15.33], [0.516, 5.518, 13.257], [3.61, 3.584, 9.795], [1.594, 2.156, 5.791], [10.28, 0.24, 6.144], [2.362, 7.375, 8.816], [4.979, 7.752, 9.58], [2.837, 0.791, 17.063], [8.092, 7.309, 8.333], [8.275, 1.664, 9.546], [1.017, 1.042, 14.451], [6.449, 2.406, 11.468], [3.715, 9.208, 7.59], [5.673, 3.118, 12.692], [9.048, 8.356, 10.883], [5.203, 6.975, 5.948], [6.308, 4.459, 13.307], [8.313, 3.641, 7.917], [8.988, 0.528, 14.175], [10.397, 8.39, 11.812], [0.012, 2.103, 7.942], [10.32, 6.767, 9.374], [4.516, 6.73, 7.388], [3.172, 1.799, 6.068], [5.078, 5.465, 5.323], [3.427, 1.845, 7.679], [0.754, 4.354, 12.167], [10.026, 3.471, 10.064], [3.462, 0.288, 5.512], [4.916, 3.97, 7.635], [4.732, 9.926, 12.552], [7.362, 10.002, 12.94], [9.313, 2.744, 8.81], [3.93, 4.608, 11.03], [0.502, 9.185, 8.25], [3.567, 8.403, 17.507], [4.796, 4.523, 21.678], [2.319, 2.767, 23.436], [5.128, 6.272, 23.49], [10.378, 2.765, 23.49], [2.319, 6.27, 23.436], [5.61, 8.294, 14.389], [8.096, 4.472, 14.211], [3.685, 9.769, 21.963], [7.568, 9.771, 23.434], [6.273, 8.018, 23.064], [1.022, 4.514, 23.065], [4.796, 1.02, 21.679], [2.268, 8.02, 21.477], [1.021, 8.016, 23.064], [2.737, 6.262, 17.51], [5.622, 2.871, 16.471], [1.024, 1.015, 23.066], [8.936, 9.768, 21.963], [10.165, 5.021, 14.528], [8.306, 7.574, 17.533], [10.048, 1.017, 21.678], [6.828, 7.726, 15.827], [7.518, 8.016, 21.477], [0.72, 8.48, 18.743], [2.319, 9.768, 23.436], [8.878, 3.026, 19.587], [7.57, 6.271, 23.437], [6.32, 3.117, 18.784], [9.887, 2.683, 17.357], [7.175, 7.952, 19.336], [6.182, 8.888, 17.435], [3.481, 6.349, 19.927], [1.053, 1.474, 16.418], [7.567, 4.812, 19.364], [3.685, 6.272, 21.963], [6.271, 1.018, 23.065], [5.127, 9.768, 23.49], [7.566, 2.768, 23.435], [4.69, 10.099, 16.763], [2.921, 1.014, 19.156], [10.379, 6.266, 23.488], [2.268, 4.519, 21.48], [3.395, 7.73, 13.007], [8.935, 2.766, 21.964], [8.936, 6.266, 21.962], [5.125, 2.772, 23.491], [0.926, 1.018, 18.762], [3.408, 2.774, 19.888], [7.784, 2.762, 15.12], [10.046, 4.514, 21.679], [8.415, 1.1, 18.288], [3.685, 2.771, 21.963], [7.518, 1.018, 21.478], [1.033, 4.548, 18.735], [6.27, 4.52, 23.066], [2.898, 4.625, 19.192], [7.516, 4.52, 21.48], [8.665, 6.393, 19.925], [2.268, 1.021, 21.478], [10.046, 8.017, 21.676], [10.099, 10.066, 18.508], [8.608, 9.626, 19.802], [8.71, 5.152, 17.614], [6.739, 0.73, 19.498], [10.343, 6.565, 16.785], [4.797, 8.02, 21.676], [10.378, 9.766, 23.49], [10.724, 4.553, 17.003], [6.221, 6.214, 19.117], [2.498, 7.977, 19.266], [3.282, 9.706, 19.848], [2.958, 5.83, 11.55], [4.949, 0.829, 18.409], [8.154, 9.919, 14.051], [4.274, 4.035, 17.853], [10.402, 10.292, 16.604], [8.246, 8.861, 14.878], [3.899, 4.491, 15.261], [0.982, 8.414, 15.352], [4.839, 6.689, 16.34], [2.038, 5.98, 13.742], [9.096, 6.482, 17.326], [0.094, 9.643, 12.81], [3.797, 7.059, 17.082], [5.404, 3.289, 17.777], [6.064, 9.542, 19.957], [2.846, 6.54, 12.722], [9.064, 2.313, 18.425], [6.209, 0.46, 15.743], [7.529, 5.986, 15.288]]}, "run_times": ["melt and quench of 2 cells with the learned potential PET-MAD, 64 runs (163 atoms): 2,264 to 5,945 s each on 4 vCPUs (AMD EPYC, Intel Xeon).", "r²SCAN relaxation, 128 runs (163 atoms): 100 to 1,123 s each on 16 vCPUs (AMD EPYC, Intel Xeon).", "HSE06 single point, 4 runs (163 atoms): 363 to 443 s each on 16 vCPUs (AMD EPYC)."]}